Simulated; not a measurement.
{"material": "amorphous As₄₃Se₅₇", "family": "infrared chalcogenide glasses", "design": {"base": "As", "second": "Se", "second_percent": 57, "third": null, "third_percent": 0, "fourth": null, "fourth_percent": 0}, "nominal_atomic_percent": {"As": 43.0, "Se": 57.0}, "method": "One cell of this glass, which learned potentials quenched from the melt and DFT then relaxed. One cell's values scatter about the glass's. The melts were cooled under a load, which was chosen to bring six trial glasses near their measured densities. So fast a quench leaves more disorder than a real glass has, and the composition may really crystallise or unmix. VASP then calculated the cells in r²SCAN+rVV10 at one k-point, without spin. A cell counts as relaxed if no force is over 0.15 eV/Å. A learned potential proposes how the ions follow a strain or a field, and directions in which it slides are pinned. That can leave one cell's modulus a fifth too high. The moduli are Voigt's averages, an upper bound. Neighbours are counted within 0.4 Å of the sum of their covalent radii but not across four-membered rings, and their means are over the atoms. The mean bond length averages each kind of bond's median. The formation energy is from the elements' crystals and molecules, whose runs had their own cutoff and k-meshes, with no correction. The electrons' responses are plain r²SCAN's. The spectrum is of independent electrons on a finer mesh, with the empty bands raised by HSE06's shift. Tauc's line is fitted where α is 100,000 to 400,000 per cm. The index is at 1550 nm, from that spectrum alone. The index leaves out the defects' absorption, below the Tauc gap or under 0.25 eV in r²SCAN. A nearly gapless cell's index can be a fifth from the others'.", "check_against_measurements": {"summary": "Against measurements on chalcogenide films and glasses, this method's mean error, and its root-mean-square error in a change, were: density 3% low and 4% (32 cases, and 1 with no value); Young's modulus 14% low and 20% (32 cases); index 7% high and 11% (18 cases); dielectric constant κ 4% high and 24% (8 cases, and 2 with no value); Tauc gap 22% low and 29% (27 cases). Over amorphous materials of all sorts, they were 1% high and 2% for 50 bond lengths, and 1% high and 13% for 53 coordination numbers. Between like materials the Tauc gap did no better than predicting no change. There were too few cases to judge dielectric constant κ. No formation energy or thermal conductivity was compared.", "properties": {"density": {"bar": "met", "least_change_taken_as_resolved": "10%"}, "Young's modulus": {"bar": "missed, with an error in a change of 20%, against a bar of 13% and 44% for predicting no change", "least_change_taken_as_resolved": "22%"}, "refractive index": {"bar": "missed, with an error in a change of 11%, against a bar of 3.5% and 22% for predicting no change", "least_change_taken_as_resolved": "13%"}, "mean bond length": {"bar": "missed, with an error in a change of 2.7% among films, against a bar of 2% and 22% for predicting no change", "least_change_taken_as_resolved": "4%"}, "mean coordination number": {"bar": "missed, with an error in a change of 13% (15% among films), against a bar of 10% and 69% for predicting no change", "least_change_taken_as_resolved": "17%"}}, "failed": {"Tauc gap, between like materials": "an error in a change of 29%, against a bar of 9% and 24% for predicting no change"}}, "atoms_in_the_cell": {"As": 44, "Se": 58}, "density_g_per_cm3": 4.395, "youngs_modulus_gpa": 14.864, "mean_coordination": 2.431, "mean_bond_length_angstrom": 2.429, "formation_energy_ev_per_atom": -0.033, "bulk_modulus_gpa": 14.815, "shear_modulus_gpa": 5.576, "failures": [], "structure_from_the_learned_potential": {"cubic_cell_side_angstrom": 14.349, "positions_angstrom": {"As": [[9.283, 0.844, 13.444], [7.799, 3.599, 1.186], [8.848, 9.769, 1.545], [10.634, 14.279, 2.851], [1.179, 0.037, 7.819], [7.867, 4.821, 13.398], [7.922, 7.913, 11.292], [0.638, 4.108, 13.777], [7.422, 11.483, 6.8], [4.112, 6.974, 8.938], [10.483, 12.093, 5.32], [10.424, 7.467, 8.276], [13.271, 14.181, 5.165], [5.632, 6.74, 11.477], [4.169, 4.951, 7.485], [12.474, 10.75, 7.466], [13.129, 8.071, 10.866], [2.295, 7.023, 12.335], [1.034, 9.169, 5.054], [1.627, 5.84, 3.041], [11.134, 4.471, 8.57], [3.387, 3.03, 1.266], [6.312, 12.8, 13.606], [2.672, 12.352, 13.479], [5.4, 9.918, 9.358], [11.879, 4.811, 12.481], [11.869, 9.939, 13.926], [13.729, 5.69, 11.127], [7.416, 3.273, 7.609], [5.723, 8.953, 1.82], [12.184, 4.951, 1.807], [8.637, 5.572, 2.526], [11.245, 5.315, 5.418], [2.879, 0.623, 10.848], [3.628, 3.132, 5.158], [2.135, 12.948, 2.859], [3.993, 12.291, 7.007], [2.276, 9.395, 2.096], [5.721, 4.27, 4.411], [10.033, 13.18, 8.779], [0.678, 8.223, 8.393], [5.535, 1.889, 13.039], [11.914, 13.393, 11.839], [9.855, 1.217, 9.444]], "Se": [[2.864, 7.732, 4.058], [3.431, 11.002, 3.496], [1.34, 14.106, 12.537], [12.406, 12.977, 8.47], [0.226, 10.567, 8.651], [0.213, 1.562, 6.222], [7.567, 8.047, 0.413], [6.879, 11.147, 1.76], [3.695, 5.346, 1.928], [9.805, 4.016, 4.008], [13.069, 11.363, 12.375], [10.58, 9.862, 8.738], [12.844, 6.163, 3.792], [11.332, 8.082, 12.453], [4.196, 8.515, 12.227], [5.648, 5.697, 13.659], [9.92, 2.598, 0.645], [9.765, 12.569, 11.126], [5.823, 12.823, 5.553], [2.407, 5.88, 10.178], [1.11, 1.692, 9.584], [10.266, 4.298, 10.798], [4.323, 13.539, 0.471], [7.631, 1.043, 8.483], [9.901, 7.282, 5.905], [13.826, 6.063, 0.376], [6.323, 8.231, 3.888], [5.422, 3.573, 8.972], [8.152, 6.99, 9.033], [7.306, 10.195, 10.811], [9.676, 10.888, 13.923], [5.025, 12.282, 9.213], [13.155, 2.786, 12.981], [11.163, 2.198, 7.706], [6.186, 9.47, 7.097], [11.373, 14.109, 14.077], [12.762, 1.086, 3.213], [3.482, 0.279, 7.125], [1.625, 4.441, 4.956], [7.683, 14.222, 0.662], [0.619, 12.492, 4.666], [13.888, 7.758, 6.282], [1.06, 11.842, 0.894], [2.896, 8.604, 7.575], [6.671, 2.316, 5.536], [1.002, 2.76, 1.387], [7.356, 3.01, 11.91], [3.854, 1.71, 3.207], [8.666, 10.587, 4.966], [14.328, 9.276, 2.901], [0.807, 8.89, 11.986], [11.345, 11.976, 3.07], [5.905, 5.91, 6.15], [10.418, 6.424, 1.114], [3.539, 2.702, 11.882], [13.501, 4.802, 8.942], [9.542, 14.31, 5.036], [6.024, 14.333, 11.691]]}}, "structure_relaxed_by_dft": {"cubic_cell_side_angstrom": 14.384, "positions_angstrom": {"As": [[9.265, 0.723, 13.564], [7.799, 3.542, 1.169], [8.876, 9.745, 1.495], [10.785, 14.312, 2.733], [1.208, 0.08, 7.839], [7.936, 4.774, 13.408], [7.954, 7.95, 11.321], [0.648, 3.953, 13.815], [7.403, 11.54, 6.844], [4.119, 7.03, 8.977], [10.426, 12.4, 5.425], [10.5, 7.553, 8.369], [13.348, 14.283, 5.174], [5.697, 6.671, 11.443], [4.042, 5.043, 7.471], [12.392, 10.798, 7.529], [13.197, 8.021, 10.894], [2.324, 6.981, 12.358], [1.122, 9.159, 5.154], [1.645, 5.983, 3.03], [11.151, 4.563, 8.579], [3.439, 2.978, 1.234], [6.244, 12.801, 13.753], [2.741, 12.402, 13.601], [5.416, 9.945, 9.357], [11.945, 4.76, 12.525], [11.782, 9.966, 13.886], [13.806, 5.616, 11.156], [7.344, 3.382, 7.608], [5.918, 8.65, 2.103], [12.173, 4.87, 1.92], [8.639, 5.609, 2.443], [11.242, 5.392, 5.454], [2.904, 0.597, 10.883], [3.593, 3.191, 5.135], [2.137, 13.011, 2.848], [3.997, 12.38, 7.026], [2.252, 9.491, 2.137], [5.636, 4.397, 4.365], [10.03, 13.329, 8.716], [0.643, 8.278, 8.469], [5.615, 1.904, 13.042], [11.909, 13.401, 11.803], [9.891, 1.322, 9.407]], "Se": [[2.978, 7.837, 4.088], [3.453, 11.077, 3.533], [1.355, 14.038, 12.529], [12.402, 13.047, 8.512], [0.148, 10.625, 8.665], [0.243, 1.631, 6.262], [7.633, 7.941, 0.42], [6.806, 10.957, 1.834], [3.608, 5.345, 1.78], [9.8, 4.106, 4.045], [13.015, 11.328, 12.293], [10.577, 9.93, 8.907], [12.767, 6.293, 3.783], [11.398, 7.982, 12.496], [4.223, 8.458, 12.169], [5.709, 5.628, 13.64], [9.926, 2.512, 0.697], [9.732, 12.659, 11.044], [5.846, 12.904, 5.564], [2.391, 5.902, 10.172], [1.093, 1.663, 9.676], [10.305, 4.338, 10.829], [4.307, 13.698, 0.566], [7.594, 1.179, 8.574], [10.006, 7.426, 5.988], [13.848, 5.875, 0.44], [7.02, 8.097, 4.036], [5.312, 3.594, 8.912], [8.206, 7.046, 9.076], [7.331, 10.222, 10.824], [9.553, 10.822, 13.805], [5.05, 12.328, 9.22], [13.198, 2.678, 12.944], [10.976, 2.358, 7.545], [6.18, 9.508, 7.079], [11.394, 14.044, 14.074], [12.884, 1.135, 3.203], [3.519, 0.338, 7.203], [1.501, 4.381, 4.752], [7.729, 14.094, 0.794], [0.698, 12.6, 4.724], [14.018, 7.692, 6.324], [1.055, 11.845, 0.91], [2.879, 8.746, 7.725], [6.598, 2.429, 5.513], [1.085, 2.531, 1.315], [7.428, 2.996, 11.863], [3.948, 1.727, 3.235], [8.716, 10.789, 4.99], [0.002, 9.345, 3.015], [0.805, 8.876, 12.037], [11.461, 12.041, 3.268], [5.709, 6.08, 6.071], [10.467, 6.322, 1.024], [3.571, 2.668, 11.923], [13.526, 4.667, 9.002], [9.482, 0.17, 4.748], [6.035, 14.283, 11.804]]}}, "run_times": ["melt and quench on a learned NEP in LAMMPS, and an anneal on PET-MAD-S 1.6, 6 runs (98 to 102 atoms): 964 to 1,169 s each on 4 vCPUs (AMD EPYC).", "r²SCAN+rVV10 relaxation in VASP, 6 runs (98 to 102 atoms): 335 to 1,030 s each on 16 vCPUs (AMD EPYC).", "r²SCAN response to a field in VASP, 3 runs (98 to 102 atoms): 1,243 to 3,345 s each on 16 vCPUs (AMD EPYC, Intel Xeon).", "r²SCAN+rVV10 elastic constants in VASP, 6 runs (98 to 102 atoms): 790 to 1,430 s each on 16 vCPUs (AMD EPYC).", "HSE06 levels in VASP, 4 runs (98 to 102 atoms): 122 to 321 s each on 16 vCPUs (AMD EPYC, Intel Xeon).", "r²SCAN optical spectrum in VASP, 4 runs (98 to 102 atoms): 360 to 776 s each on 16 vCPUs (AMD EPYC, Intel Xeon).", "r²SCAN+rVV10 force constants in VASP, 2 runs (102 atoms): 478 to 684 s each on 16 vCPUs (AMD EPYC).", "r²SCAN response to a field in VASP, with no result: 205 s on 16 vCPUs (AMD EPYC)."]}